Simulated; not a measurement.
{"formula": "Na2Te4O9", "space_group": "P-1", "property": "electronic permittivity and Born charges", "method": {"name": "HSE06 perturbation theory, with the ions held, on the structure from r²SCAN", "program": "dft", "known_error": "In our tests of HSE06 on 19 crystals without moments, the electronic permittivity was typically 2% from the measured one, and at worst 35% too low."}, "notes": ["The indices and the reflectance, at normal incidence, hold well below the gap and above the vibrations, and the polarisability is by Clausius and Mossotti's relation. A single permittivity is a mean over directions, and the single index and the reflectance follow from the mean electronic permittivity. The principal indices are listed lowest first, and the birefringence is their spread.", "Tensors have x along a and y in the plane of a and b, and a Born tensor is that of the atom at its site's listed position, with a row for each direction of the field. An element's sites are numbered in the structure's order.", "The structure's stability wasn't tested in HSE06.", "The values leave out spin–orbit coupling.", "The remaining notes are on the crystal's structure and ground state.", "The gap in r²SCAN is typically 20 to 30% too narrow, by our tests."], "values": {"electronic_permittivity": 3.69, "refractive_index": 1.92, "principal_refractive_indices": [1.787, 1.894, 2.073], "birefringence": 0.286, "reflectance_below_the_gap": 0.1, "electronic_polarisability_Å3_per_formula_unit": 26.5, "electronic_permittivity_tensor": [[4.17, -0.13, 0.26], [-0.13, 3.49, -0.24], [0.26, -0.24, 3.42]], "born_charges_e": [{"site": "Na1", "mean": 1.26, "tensor": [[1.19, -0.01, 0.05], [-0.1, 1.24, -0.05], [-0.03, -0.08, 1.37]]}, {"site": "Na2", "mean": 1.22, "tensor": [[0.93, -0.03, 0.14], [-0.02, 1.11, 0.01], [0.05, 0.01, 1.63]]}, {"site": "Te1", "mean": 4.23, "tensor": [[4.32, 0.78, 0.98], [0.15, 4.63, -0.6], [1.65, -0.69, 3.73]]}, {"site": "Te2", "mean": 4.12, "tensor": [[6.84, 0.22, 0.12], [0.13, 2.1, -0.84], [0.01, -0.16, 3.42]]}, {"site": "Te3", "mean": 3.8, "tensor": [[5.31, -1.14, 0.18], [-0.5, 3.7, -0.73], [0.12, -0.91, 2.4]]}, {"site": "Te4", "mean": 3.4, "tensor": [[3.49, -1.18, 1.09], [-1.07, 3.64, 0], [0.76, -0.47, 3.08]]}, {"site": "O1", "mean": -2.05, "tensor": [[-1.09, 0.16, 0.08], [0.05, -1.81, 1.3], [0.08, 0.36, -3.25]]}, {"site": "O2", "mean": -1.73, "tensor": [[-1.36, 0.04, -0.16], [0.08, -2.16, 0.35], [-0.08, 0.79, -1.67]]}, {"site": "O3", "mean": -1.89, "tensor": [[-1.72, -0.04, 0.4], [0.49, -2.56, 0.4], [-0.06, 0.77, -1.39]]}, {"site": "O4", "mean": -2.14, "tensor": [[-3.43, 0.1, -1.17], [0.12, -1.37, 0.01], [-1.82, 0.03, -1.63]]}, {"site": "O5", "mean": -2.53, "tensor": [[-4.68, 0.54, -1.56], [0.62, -1.38, 0.51], [-0.5, 0.12, -1.53]]}, {"site": "O6", "mean": -2.13, "tensor": [[-2.42, -0.03, -0.91], [-0.08, -2.45, -0.36], [-0.92, -0.57, -1.53]]}, {"site": "O7", "mean": -2.21, "tensor": [[-4.27, -0.27, 1.14], [-0.6, -1.08, 0.53], [0.51, 0.14, -1.3]]}, {"site": "O8", "mean": -1.88, "tensor": [[-1.94, 0.89, -0.46], [0.51, -2.44, -0.21], [-0.35, 0.47, -1.27]]}, {"site": "O9", "mean": -1.47, "tensor": [[-1.18, -0.03, 0.08], [0.21, -1.18, -0.32], [0.6, 0.18, -2.05]]}]}, "structure": {"cell": {"a": 6.901, "b": 7.389, "c": 10.528, "alpha": 109.88, "beta": 90.44, "gamma": 110.11}, "sites": [["Na", "2i", 0.0194, 0.3221, 0.3641], ["Na", "2i", 0.477, 0.7187, 0.4877], ["Te", "2i", 0.0133, 0.7864, 0.9912], ["Te", "2i", 0.0276, 0.8276, 0.3317], ["Te", "2i", 0.4572, 0.1326, 0.7841], ["Te", "2i", 0.4788, 0.2946, 0.1955], ["O", "2i", 0.0342, 0.3386, 0.8589], ["O", "2i", 0.0366, 0.3743, 0.5963], ["O", "2i", 0.0598, 0.996, 0.8845], ["O", "2i", 0.2815, 0.3588, 0.0927], ["O", "2i", 0.2846, 0.1861, 0.6665], ["O", "2i", 0.3322, 1.0007, 0.1135], ["O", "2i", 0.3387, 0.8311, 0.3343], ["O", "2i", 0.3388, 0.842, 0.7001], ["O", "2i", 0.3638, 0.3593, 0.3534]], "relaxed_in": "r²SCAN", "starting_structure": "a calculated one from the Materials Project"}, "ground_state": {"method": "r²SCAN", "program": "dft", "energy_above_hull_meV_per_atom": 0, "magnetic_order": "none"}, "run_times": {"this_property": ["HSE06 single point (30 atoms, 8 k-points): 36 s on 16 vCPUs (Intel Xeon).", "HSE06 DFPT permittivity and Born charges with their ground state (30 atoms, 8 k-points, further k-points of its own for the field's response): 7.9 min on 16 vCPUs (Intel Xeon).", "Together these used 2.3 vCPU-hours."]}}